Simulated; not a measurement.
{"formula": "ScMgIn", "space_group": "P6_3/mmc", "property": "magnetic ground state among collinear orders", "method": {"name": "r²SCAN", "program": "dft", "known_error": "On metals with no moment on V to Ni or in an f shell in our tests, it told rightly whether a magnet has a net moment or is an antiferromagnet in 4 of 7, gave moments to 7 of 18 that have no magnetic order, and made weak magnets' moments several times too large. Its competing phases and elements may have used any of our builds. Put on one zero, their energies agreed within 0.13 meV per atom in nine of ten, but about one magnetic run in fifty ended in another state."}, "notes": ["The moments are spins alone, and a site's is that within a sphere whose radius is about 0.4 of its atom's shortest bond."], "caution": "Some of these results are doubtful; see the notes after them.", "structure": {"cell": {"a": 4.843, "c": 6.568}, "sites": [["Sc", "2a", 0, 0, 0], ["Mg", "2c", "1/3", "2/3", 0.25], ["In", "2d", "1/3", "2/3", 0.75]], "relaxed_in": "r²SCAN", "starting_structure": "a calculated one from the Alexandria database"}, "values": {"magnetic_order": "ferromagnetic", "kind_of_order_is_decided_in_this_method": false, "net_moment_μB_per_formula_unit": 0.1, "magnetisation_T": 0.017, "site_moments_μB": {"Sc": 0.07}, "spin_polarisation_at_fermi_level_percent": -20, "list_of_orders": [{"order": "parallel spins", "energy_meV_per_magnetic_atom": -6.6}, {"order": "no moments", "energy_meV_per_magnetic_atom": 0}]}, "ground_state": {"method": "r²SCAN", "program": "dft", "energy_above_hull_meV_per_atom": 4}, "notes_on_the_results": {"notes": ["By their coarse meshes of k-points, the list's energies can be several meV off.", "The polarisation is averaged over about 0.1 eV, and is negative since it favours the minority spin.", "Learned potentials relaxed some other structures of this formula and put them higher, and DFT didn't calculate them, so one may still be lower.", "The magnetic order is undecided, since the lowest states are too close to rank with confidence. The values are for one of them. DFT often gives a metal weak moments that the real one lacks, so this one's may not be real.", "No state is clearly lower than this one, of those found from seven collinear starts. The list's distances and energies, per Sc, are from rougher runs with fewer k-points, on the structure relaxed from parallel spins. With the two compared states relaxed and with the full k-points, the best other state lies 0.5 meV per Sc higher. One rougher run, whose opposed spins are slight within the atomic spheres, ended 2.2 meV per Sc above parallel spins, and isn't counted among the other states."]}}